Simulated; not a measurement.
{"what": "The passage of one Cu atom through monolayer 1T-ZrS₂ with two S vacancies, one in each face and as close as they can be.", "series": ["Metals through monolayer 1T-ZrS₂ with two S vacancies, one in each face and as close as they can be (the metal changes)", "Cu through openings in monolayer 1T-ZrS₂ (the opening changes)", "Cu through sheets with two chalcogen vacancies, one in each face and as close as they can be (the sheet changes)"], "method": "Plane-wave PAW DFT in our DFT code, with a smooth cutoff about 450 eV, Gaussian smearing of 0.01 eV, a dipole correction and a search for lower electronic states at each minimum and top. Structures, and every value that names no other method, are from r²SCAN+rVV10 on Γ alone, at its own lattice constant. The values of HSE06+rVV10, rev-vdW-DF2, RPBE are single points at those structures, and not their own minima or saddles. HSE06's rVV10 has our DFT code's own fitted damping. RPBE has no dispersion. Each value under energies includes the change that r²SCAN+rVV10 gave on a Γ-centred 3×3 k-mesh. The periodic cell is neutral, with one guest, and the sheet free-standing, with no substrate, metal film or field. Energies are static, with no zero-point or thermal terms, and with collinear spin and no spin–orbit coupling.", "search": "The learned potential PET-MAD-S 1.6 proposed the structures: it dropped the atom on up to ten spots of each face (or of one, where they're alike) and put it at 16 random places in the sheet, all within 3.4 Å of the defect's middle, and relaxed 7 ways through, of which 2 had their minima relaxed in DFT. The minima and tops given here were then relaxed in r²SCAN+rVV10, with every atom free and the cell fixed, the tops by a climbing elastic band. The atom was also dropped into the widest channel in r²SCAN+rVV10 itself. The path is the lowest over all those hops, which may be joined through copies by symmetry. Hops that looked far lower than the highest weren't climbed. No path was tried on which the atom stays behind in place of one of the sheet's, so a lower route may exist.", "lab_check": "The barriers are unchecked, as we found no measured one for a metal's passage through a known opening. Against related measurements, mostly on supported sheets or bulk crystals, r²SCAN+rVV10 missed two of our marks. Taking a top under the free atom's energy plus 0.3 eV as passable, it gave 4 of 5 reported outcomes (3 of them inferred with DFT's help), but not the only one that was blocked, Au at bilayer silica. For K on graphene it gave a binding 46% (0.46 eV) stronger, and a height just over 7% lower, than those on graphite, against marks of 25% and 7%. It met our marks on 6 bond lengths in graphene's holes (1.2% off on average; 4 are EXAFS fits of N-doped carbon powders) and on adatoms' sites and magnetism (5 of 6 right, but not Co's site).", "known_errors": "The search can miss a lower path or minimum. A second one, with other random starts and twice the effort, moved 5 of 58 random cases' barriers by over 0.1 eV: one down by 0.4 eV (53%), and four up by 8 to 14%. Another learned potential led DFT to a barrier over 0.1 eV lower in 2 of 27 (by 4 to 5%), and to such a deeper minimum in 1 of 28 (by 7% of its binding). Cells about twice as large moved 10 barriers by 0.05 eV on average (1.5% of their mean, but 45% of the smallest), and their binding energies by up to 7%, though the cases that depend most on the k-mesh weren't among them. In 4 cases VASP, on the same structures, differed by up to 0.02 eV in the barrier (at most 8%) and up to 0.13 eV in the binding energy (29% of that one).", "definitions": "A minimum counts if the guest has pulled none of the sheet's atoms from its place and lies within 4.2 Å of the defect's axis, or else only where no other was found. A landing is the lowest such one that an atom dropped from that side relaxed into, which can lie within the sheet, or at which the proposed paths stopped at over 1.9 Å from the middle on that side, if the way from there has the same top. A barrier is the path's top over that landing, so it leaves out the energy to get away again afterwards. The binding energy is the free atom's and the empty sheet's, less that of the deepest minimum that counts, which needn't lie on the path. A height is over the sheet's middle plane, as that lies about the atom. The solid metal is fcc Cu.", "empty_sheet": {"cell": "Zr16S30", "unstrained_lattice_constant_A": 3.678, "faces_are_alike": true, "widest_straight_channel_radius_to_the_nuclei_A": 2.24, "cell_moment_muB": {"r²SCAN+rVV10": 2.0, "HSE06+rVV10": 2.0, "rev-vdW-DF2": 2.0, "RPBE": 2.0}, "about_the_moments": "On the finer k-mesh r²SCAN+rVV10 gives the cell 2.22 μB, so these moments, and the splitting of any levels, come partly from the coarser one.", "highest_filled_and_lowest_empty_level_from_the_upper_vacuum_eV": {"r²SCAN+rVV10": [-5.22, -5.12], "HSE06+rVV10": [-5.25, -4.98]}, "about": "This is the lowest form that was found from starts near the plain cut. One whose atoms have hopped to other sites could be lower.", "largest_move_as_the_opening_relaxed_A": 0.41}, "free_atom_moment_muB": {"r²SCAN+rVV10": 1.0, "HSE06+rVV10": 1.0, "rev-vdW-DF2": 1.0, "RPBE": 1.0}, "energies": {"barrier_from_above_eV": {"r²SCAN+rVV10": 1.09, "HSE06+rVV10": 0.98, "rev-vdW-DF2": 0.84, "RPBE": 0.99}, "binding_energy_eV": {"r²SCAN+rVV10": 3.82, "HSE06+rVV10": 3.26, "rev-vdW-DF2": 3.38, "RPBE": 2.75}, "top_over_the_free_atom_eV": {"r²SCAN+rVV10": -2.73, "HSE06+rVV10": -2.27, "rev-vdW-DF2": -2.54, "RPBE": -1.76}, "deepest_minimum_over_the_solid_metal_eV": {"r²SCAN+rVV10": 0.32}, "top_over_the_solid_metal_eV": {"r²SCAN+rVV10": 1.41}, "deepest_minimum_over_an_adatom_on_the_perfect_sheet_eV": {"r²SCAN+rVV10": -0.57, "HSE06+rVV10": -0.56, "rev-vdW-DF2": -0.52, "RPBE": -0.43}, "top_over_an_adatom_on_the_perfect_sheet_eV": {"r²SCAN+rVV10": 0.53, "HSE06+rVV10": 0.43, "rev-vdW-DF2": 0.32, "RPBE": 0.56}}, "agreement": {"barrier_from_above": "The 4 functionals span 0.25 eV (23% of r²SCAN+rVV10's value), and agree on the sign.", "binding_energy": "The 4 functionals span 1.07 eV (28% of r²SCAN+rVV10's value), and agree on the sign.", "top_over_the_free_atom": "The 4 functionals span 0.97 eV (36% of r²SCAN+rVV10's value), and agree on the sign."}, "rates": {"about": "log₁₀ of the passages a second of an atom at the upper landing, by Arrhenius's law with an assumed, and not calculated, attempt frequency of 10¹³ per second. It leaves out getting away on the far side, and the atom's leaving by easier ways.", "at_100_C": {"r²SCAN+rVV10": -1.7, "HSE06+rVV10": -0.2, "rev-vdW-DF2": 1.7, "RPBE": -0.4, "spread_in_decades": 3.4}, "at_400_C": {"r²SCAN+rVV10": 4.8, "HSE06+rVV10": 5.7, "rev-vdW-DF2": 6.7, "RPBE": 5.6, "spread_in_decades": 1.9}}, "landing_from_above": {"height_A": 1.14, "nearest_neighbours_A": {"S": [2.26, 2.26], "Zr": [2.62, 2.62, 2.93]}, "guest_hirshfeld_moment_muB": 0.01, "guest_bader_charge_e": -0.35, "largest_move_of_a_sheet_atom_A": 0.11, "cell_moment_muB": {"r²SCAN+rVV10": 1.0, "HSE06+rVV10": 1.0, "rev-vdW-DF2": 1.0, "RPBE": 1.0}, "highest_filled_and_lowest_empty_level_from_the_upper_vacuum_eV": {"r²SCAN+rVV10": [-5.21, -5.09], "HSE06+rVV10": [-5.22, -4.94]}}, "top_of_the_path": {"height_A": 0.44, "nearest_neighbours_A": {"Zr": [2.55, 2.55, 2.65]}, "guest_hirshfeld_moment_muB": 0.01, "guest_bader_charge_e": -0.42, "largest_move_of_a_sheet_atom_A": 0.18, "cell_moment_muB": {"r²SCAN+rVV10": 1.0, "HSE06+rVV10": 1.0, "rev-vdW-DF2": 1.0, "RPBE": 1.0}, "highest_filled_and_lowest_empty_level_from_the_upper_vacuum_eV": {"r²SCAN+rVV10": [-5.35, -5.18], "HSE06+rVV10": [-5.37, -5.02]}, "energy_of_bending_the_sheet_alone_eV": 0.13}, "path": {"about": "From above to below, in r²SCAN+rVV10, without the finer mesh. Energies count from the landing from above, and the images' include the smearing's entropy.", "steps": [{"minimum_eV": 0.0, "height_A": 1.14, "nearest_neighbours_A": {"S": [2.26, 2.26], "Zr": [2.62, 2.62, 2.93]}}, {"hop": "climbed", "top_eV": 1.03, "images_height_A": [1.14, 1.29, 1.42, 1.2, 0.44, -0.15, -0.8, -1.15], "images_eV": [0.0, 0.18, 0.43, 0.56, 1.03, 0.69, 0.13, 0.0], "images_cell_moment_muB": [1.0, 1.0, 1.0, 1.0, 1.0, 1.0, 1.0, 1.0]}, {"minimum_eV": 0.0, "height_A": -1.14, "nearest_neighbours_A": {"S": [2.26, 2.26], "Zr": [2.62, 2.62, 2.93]}}], "crosses_this_far_from_the_axis_A": 0.9}, "structures": {"about": "Cartesian positions in Å, from r²SCAN+rVV10, of the guest and of 24 of the sheet's atoms about its way.", "cell": [[14.714, 0.0, 0.0], [-7.357, 12.742, 0.0], [0.0, 0.0, 17.0]], "empty": ["Zr -1.08 1.88 0.00", "Zr -2.81 4.87 0.00", "S -0.90 3.76 1.49", "S -2.80 2.66 -1.49", "Zr 2.81 -4.87 0.00", "Zr 1.08 -1.88 0.00", "S 2.80 -2.66 1.49", "S 0.90 -3.76 -1.49", "Zr 3.03 1.75 -0.27", "S 4.54 0.57 1.35", "S 2.62 -0.50 -1.39", "Zr 0.93 4.80 -0.05", "S 2.76 3.65 1.35", "S 0.88 2.52 -1.39", "Zr 4.62 -1.59 -0.05", "S 4.58 -3.71 -1.49", "S 4.75 2.74 -1.58", "Zr -4.62 1.59 0.05", "S -2.62 0.50 1.38", "S -4.54 -0.57 -1.35", "Zr -0.93 -4.80 0.05", "Zr -3.03 -1.75 0.27", "S -0.88 -2.52 1.39", "S -2.76 -3.65 -1.35"], "landing_from_above": ["Cu -0.62 -0.36 1.16", "Zr -1.02 1.93 -0.06", "Zr -2.82 4.87 -0.02", "S -0.89 3.77 1.48", "S -2.85 2.67 -1.49", "Zr 2.81 -4.88 -0.02", "Zr 1.16 -1.85 -0.06", "S 2.82 -2.66 1.48", "S 0.89 -3.80 -1.49", "Zr 2.94 1.70 -0.23", "S 4.52 0.55 1.36", "S 2.69 -0.52 -1.47", "Zr 0.93 4.84 -0.07", "S 2.73 3.64 1.36", "S 0.89 2.59 -1.47", "Zr 4.66 -1.61 -0.07", "S 4.58 -3.73 -1.51", "S 4.69 2.71 -1.53", "Zr -4.61 1.61 0.05", "S -2.66 0.56 1.45", "S -4.53 -0.57 -1.33", "Zr -0.91 -4.80 0.05", "Zr -3.04 -1.75 0.29", "S -0.85 -2.58 1.45", "S -2.76 -3.64 -1.33"], "top_of_the_path": ["Cu 0.86 0.50 0.47", "Zr -1.19 1.98 0.10", "Zr -2.83 4.89 -0.02", "S -0.93 3.88 1.55", "S -2.85 2.68 -1.51", "Zr 2.82 -4.90 -0.02", "Zr 1.12 -2.02 0.10", "S 2.90 -2.74 1.55", "S 0.90 -3.81 -1.51", "Zr 3.06 1.77 -0.28", "S 4.57 0.59 1.35", "S 2.61 -0.54 -1.31", "Zr 0.92 4.81 -0.01", "S 2.79 3.66 1.35", "S 0.83 2.54 -1.31", "Zr 4.63 -1.61 -0.01", "S 4.58 -3.70 -1.49", "S 4.78 2.76 -1.62", "Zr -4.64 1.60 0.03", "S -2.69 0.51 1.43", "S -4.51 -0.58 -1.36", "Zr -0.93 -4.82 0.03", "Zr -3.01 -1.74 0.30", "S -0.90 -2.59 1.43", "S -2.76 -3.62 -1.36"]}, "run_times": ["relaxation with r²SCAN+rVV10 in our DFT code (3 atoms): 7 s on 8 vCPUs (AMD EPYC).", "starting structures, relaxed by the learned potential PET-MAD-S 1.6 (46 atoms): 48 s on 4 vCPUs (AMD EPYC).", "r²SCAN+rVV10 relaxations in our DFT code, with searches for lower electronic states, 22 runs (46 to 47 atoms): 121 to 474 s each on 16 vCPUs (AMD EPYC).", "a search for resting places and paths, by the learned potential PET-MAD-S 1.6 (47 atoms): 478 s on 8 vCPUs (AMD EPYC).", "r²SCAN+rVV10 climbing elastic band in our DFT code, with a search for lower electronic states at its top, 2 runs (47 atoms): 382 to 545 s each on 16 vCPUs (AMD EPYC).", "single points in our DFT code, with searches for lower electronic states, by r²SCAN+rVV10, rev-vdW-DF2, RPBE, 4 runs (1 to 47 atoms): 31 to 745 s each on 16 vCPUs (AMD EPYC).", "HSE06+rVV10 single point in our DFT code, started from r²SCAN+rVV10's, with searches for lower electronic states, 4 runs (1 to 47 atoms): 22 to 56 s each on one H200.", "single points in our DFT code, with searches for lower electronic states, by r²SCAN+rVV10 (46 atoms): 107 s on 16 vCPUs (AMD EPYC).", "r²SCAN+rVV10 relaxation of the solid metal in our DFT code (1 atoms): 8 s on 8 vCPUs (AMD EPYC)."]}